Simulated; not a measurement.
{"formula": "ScZrCu6", "space_group": "Pmm2", "property": "optical response and colour of a metal", "method": {"name": "r²SCAN", "program": "dft", "known_error": "In our tests on 21 metals, its reflectance near 633 nm missed the measured one by 4 percentage points in the median, but by 19 to 28 in copper, TiN and AuAl₂, and in an earlier test by 38 in VN."}, "notes": ["The spectrum is that of independent particles, without local fields or spin–orbit coupling. The free electrons' damping isn't calculated, but taken as 0.1 eV. The transitions between bands are smeared by 0.1 eV, and their lifetimes, which would smooth peaks and dips, are left out.", "A reflectance is a flat surface's at normal incidence, and the colour is that of its mirror reflection in daylight. They and ε are means over polarisations. The film is free-standing and has that mean ε, and the sunlight is AM1.5G. The sphere is far smaller than the wavelength, and a value for a range is a mean over photon energy.", "r²SCAN puts the filled d bands of Cu too high, so any transitions from them begin too low, in a true metal by some tenths of an eV.", "The lowest plasmon is taken as the first energy at which ε₁ rises through zero with an ε₂ under 2, or under 5 if that zero is sharp. The strongest peak of energy loss can lie far higher. Over 8 eV ε₁ often grazes zero, so the plasmon can be many eV wide, and another zero could have counted. Its energy hasn't been tested against measurement."], "values": {"unscreened_plasma_energy_of_free_electrons_eV": 4.06, "least_unscreened_plasma_energy_over_polarisations_eV": 3.56, "polarisation_of_plasmon_and_onset": "along b", "lowest_plasmon_eV": 13.73, "interband_onset_eV": null, "reflectance_percent": {"450 nm": 49, "550 nm": 49, "633 nm": 53, "650 nm": 54}, "permittivity_at_633_nm": {"ε1": 0.51, "ε2": 13}, "interband_ε2": {"0.5 eV": 88, "0.75 eV": 43, "1 eV": 28, "1.25 eV": 21, "1.5 eV": 16, "2 eV": 13, "3 eV": 13, "5 eV": 13}, "colour_CIELAB": {"L*": 76, "a*": 3, "b*": 1, "C*": 3}, "sunlight_absorbed_by_an_opaque_piece_percent": 41, "daylight_through_a_10_nm_film_percent": 31, "width_of_hyperbolic_range_eV": 0.0, "absorption_of_a_small_sphere_in_water_um2_per_um3": {"400 to 700 nm": 18, "700 to 1350 nm": 5.8}, "mean_interband_ε2_from_800_to_2500_nm": 34}, "structure": {"cell": {"a": 4.417, "b": 5.541, "c": 4.589}, "sites": [["Sc", "1a", 0, 0, 0], ["Zr", "1d", 0.5, 0.5, 0.3025], ["Cu", "1b", 0, 0.5, 0.9528], ["Cu", "1c", 0.5, 0, 0.3442], ["Cu", "2g", 0, 0.2539, 0.4934], ["Cu", "2h", 0.5, 0.2409, 0.8069]], "relaxed_in": "r²SCAN", "starting_structure": "a calculated one from the Open Quantum Materials Database"}, "ground_state": {"method": "r²SCAN", "program": "dft", "energy_above_hull_meV_per_atom": 41, "magnetic_order": "none"}, "notes_on_the_results": {"notes": ["The free electrons' plasma energy is 4.06 eV (3.6 along a, 4.8 along b and 3.7 along c). The plasmon is given for light polarised along b, where the crystal conducts best. That polarisation's ε₁ first rises through zero at 2.96 eV, but with an ε₂ of 9.0 that is too damped to count as a plasmon. The lowest zero that is sharp, or has little loss, is the plasmon at 13.73 eV.", "Up to 8 eV, the mean ε₂ of the transitions between bands has local peaks of 16 at 2.6 eV and 13 at 5.0 eV. For light polarised along b, the ε₂ of the transitions between bands is already over 1 at 0.3 eV, the lowest energy that is looked at, so no onset is given. A clear window, in which it stays under 1 just above the plasmon, is looked for only where the plasmon lies under 5 eV.", "At 633 nm, by axis, ε is 2.9 + 12i along a, −9.4 + 7.8i along b and 8.0 + 19i along c. Depending on the polarisation, it reflects 41% along a, 69% along b and 49% along c, a contrast of 28 points.", "The absorption of a small sphere of it in water has no strong, clear peak between 0.5 and 5 eV, but rises to 43 μm² per μm³ by 5 eV. The sphere's plasmon needs ε₁ near −3.5 and a small ε₂.", "From 1.26 eV to 4.93 eV, ε₁ is negative for one polarisation and positive for another. But to count as hyperbolic it has to be larger in size than ε₂ in both, and no such range is 0.05 eV wide. Within that stretch it comes nearest at 2.20 eV, where ε is 6.4 + 13i along a, −5.0 + 7.5i along b and 5.2 + 23i along c."]}, "run_times": {"this_property": ["r²SCAN single point with independent-particle optics (8 atoms, 500 k-points, 116 bands, k·p interpolation between the k-points): 2.2 min on 4 vCPUs (AMD EPYC)."]}}